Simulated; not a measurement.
{"material": "amorphous As₁₇Se₅₈Te₁₃S₁₂", "nominal_atomic_percent": {"As": 17.0, "S": 12.0, "Se": 58.0, "Te": 13.0}, "how_its_cells_were_made": "A learned potential (a NEP) cooled 6 melts of about 100 atoms (starting temperature 1200 K) at 0.7 K/ps, under 0.3 GPa, and another, PET-MAD, annealed them. VASP, in r²SCAN+rVV10 without spin, then relaxed each glass's atoms and volume at 0 K. The melts were cooled under a load, which was chosen to bring six trial glasses near their measured densities. So fast a quench leaves more disorder than a real glass has, and the composition may really crystallise or unmix.", "cells": 6, "density": {"method": "The volume that VASP's r²SCAN+rVV10 gave after the learned potential's quench.", "known_error": "It was about 4% under the measured density in 32 chalcogenide glasses and films.", "g_per_cm3": 4.35}, "thermal_conductivity": {"method": "Calculated by the harmonic theory of Allen and Feldman, in r²SCAN+rVV10 without spin, by our plane-wave PAW DFT code. That relaxed each cell's atoms again at its volume, to 0.003 eV/Å, and found its force constants by perturbation theory, at 300 eV and Γ. They were interpolated to 4×4×4 wavevectors, with the long-ranged forces of the Born charges. Those forces are left out in cells 2, 3, 4 and 6, where the filled and empty levels at that k-point, which may be a defect's, lie within 0.5 eV, and the levels there are smeared by 0.05 eV. A mode's diffusivity sums its couplings to the others by the heat flux, and we gave that sum's delta function a Gaussian's standard deviation of 0.34 to 0.36 meV, which is four spacings of the lower half of the modes. The modes have Bose–Einstein statistics, and the structure is frozen at every temperature. Anharmonicity, the long free paths of sound waves, any electrons' heat and a film's interfaces are left out.", "known_error": "It usually reads low, and it failed its check on changes. For about 35 chalcogenide glasses and films at room temperature, it gave a median of about 0.75 of the measured value, and 0.6 to 1.15 for eight in ten. Most bulk selenides read about 0.7, as did Ge₂Sb₂Te₅, the best-measured film, while one laboratory's films and two Te-rich glasses mostly read high. It followed the changes among bulk Ge–Ga–Se glasses, but among like tellurides it did worse than assuming none. Other temperatures are unchecked, and many such glasses soften or crystallise below 600 K.", "numerical_tests": "In tests on about ten chalcogenide cells, another k-point moved the value at 300 K by up to 4%, and the recommended 500 eV by about 1% at most. Leaving out the Born charges' forces lowered it by 2 to 6%. VASP's force constants, with our own sum, gave 7% more in one cell. Twice the atoms moved GeSe₂'s by −1 ± 3%.", "cautions": ["Some of these results are doubtful; see the notes after them."], "at_300_k_w_per_m_k": 0.133, "its_standard_error_over_the_cells": 0.002, "by_cell_at_300_k_w_per_m_k": {"1": 0.129, "2": 0.128, "3": 0.133, "4": 0.131, "5": 0.136, "6": 0.14}, "thermal_diffusivity_at_300_k_mm2_per_s": 0.102, "by_temperature_w_per_m_k": {"100 K": 0.124, "150 K": 0.129, "200 K": 0.131, "250 K": 0.132, "300 K": 0.133, "400 K": 0.134, "500 K": 0.134, "600 K": 0.134}, "notes_on_the_results": {"cautions": ["In cells 3 and 6, some interpolated modes away from Γ are imaginary, and are left out."]}}, "minimum_thermal_conductivity": {"method": "Cahill and Pohl's formula, for comparison, with the speeds of sound from Voigt's averages of VASP's r²SCAN+rVV10 elastic constants. For those a learned potential proposed how the ions follow a strain.", "known_error": "It reads high. For about 35 chalcogenides, the value at 300 K was a median 1.3 times the measured one, and 1.1 to 2.1 for eight in ten. Such cells' Young's moduli average about 14% under the measured ones, so the speeds are probably a little low.", "longitudinal_and_transverse_speeds_km_per_s": [2.1, 1.12], "at_300_k_w_per_m_k": 0.25, "at_high_temperature_w_per_m_k": 0.25}, "thermodynamics": {"method": "Our harmonic sums over the same r²SCAN+rVV10 modes of our DFT code, at constant volume.", "known_error": "They weren't checked against measurements. They leave out anharmonicity, expansion, the glass transition and the configurational entropy.", "heat_capacity_j_per_g_k": {"100 K": 0.225, "150 K": 0.263, "200 K": 0.283, "250 K": 0.293, "300 K": 0.3, "400 K": 0.306, "500 K": 0.31, "600 K": 0.312}, "vibrational_entropy_at_300_k_j_per_k_and_mole_of_atoms": 43.3, "zero_point_energy_mev_per_atom": 25.8}, "vibrations": {"method": "Our sums over the same harmonic r²SCAN+rVV10 modes and Allen–Feldman diffusivities of our DFT code, with the cells pooled. A participation ratio is 1 where all atoms share a mode's energy equally.", "known_error": "They weren't checked against measurements. In four cells of various glasses, VASP's wavenumbers agreed within about 5 cm⁻¹ (root mean square). So small a cell describes the lowest band poorly, and overstates a localised mode's participation ratio.", "columns": ["per cent of the modes", "their mean diffusivity in mm²/s", "per cent of the conductivity at 300 K", "their mean participation ratio at Γ", "per cent of the infrared intensity at Γ, by the Born charges of cells 1 and 5"], "by_wavenumber_per_cm": {"0 to 50": [20.5, 0.265, 55.9, 0.47, 5.2], "50 to 100": [26.6, 0.125, 33.8, 0.41, 10.6], "100 to 150": [14.7, 0.044, 6.5, 0.21, 13.0], "150 to 200": [8.0, 0.011, 0.9, 0.07, 12.8], "200 to 250": [15.3, 0.016, 2.3, 0.11, 29.0], "250 to 300": [7.9, 0.007, 0.5, 0.06, 11.0], "300 to 350": [3.2, 0.002, 0.1, 0.03, 11.0], "350 to 400": [3.8, 0.002, 0.1, 0.03, 7.4], "400 to 450": [0.1, 0.0, 0.0, 0.02, 0.0], "450 to 500": [0.1, 0.0, 0.0, 0.02, 0.0]}}, "run_times": ["r²SCAN+rVV10 relaxation, perturbation theory with a field and Allen–Feldman sums in our DFT code, 2 runs (98 atoms): 812 to 953 s each on 16 vCPUs (AMD EPYC).", "r²SCAN+rVV10 relaxation, perturbation theory and Allen–Feldman sums in our DFT code, 4 runs (98 to 102 atoms): 885 to 1,989 s each on 16 vCPUs (AMD EPYC, Intel Xeon)."]}